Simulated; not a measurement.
{"formula": "Pd7Se2", "space_group": "P2_1/c", "property": "vacancy", "of": {"defect": "Pd vacancy", "site": ["Pd", "4e", 0.4696, 0.5985, 0.6498], "charge": 0}, "method": {"name": "r²SCAN supercell, relaxed in a fixed cell", "program": "dft", "known_error": "In 25 pure metals the vacancy's energy was 0.3 eV from the measured one on average and up to 1.1 eV off; no alloy or metallic compound was checked, and of magnetic compounds only two oxides, whose O vacancies were 0.3 and 0.9 eV too high."}, "notes": ["It is in a supercell of 72 atoms that repeats every 10.7 Å.", "In the compound the chemical potential of Pd is at most its element's, and wherever it is lower, the vacancy costs less by as much.", "An element's sites are numbered in the order in which the structure lists them."], "structure": {"cell": {"a": 5.596, "b": 5.372, "c": 9.485, "beta": 93.62}, "sites": [["Pd", "2a", 0, 0, 0], ["Pd", "4e", 0.0708, 0.1547, 0.2926], ["Pd", "4e", 0.2955, 0.0816, 0.5738], ["Pd", "4e", 0.4696, 0.5985, 0.6498], ["Se", "4e", 0.2733, 0.7281, 0.8787]], "relaxed_in": "r²SCAN", "starting_structure": "a measured one from the Crystallography Open Database"}, "values": {"formation_energy_with_its_atom_put_in_its_element_eV": 0.4, "the_same_with_no_atom_moved_eV": 0.48, "element_as": "fcc Pd (space group Fm-3m, ferromagnetic in r²SCAN, unlike the real metal; the moments lower it by about 10 meV per atom)", "change_of_net_moment_muB": 0.0}, "ground_state": {"method": "r²SCAN", "program": "dft", "energy_above_hull_meV_per_atom": 17, "magnetic_order": "none"}, "notes_on_the_results": {"notes": ["Of the sites that DFT relaxed, the cheapest is Pd4.", "Relaxing moves the nearest atoms: 3 Se by 0.10 Å inwards on average; 4 Pd by 0.01 Å outwards on average.", "A learned potential (PET-OMat) gave DFT its first guesses, and found no other low minimum by pushing the atoms around this vacancy. Also relaxed: Pd3, 0.02 eV higher (its largest move is Se's 0.22 Å); Pd2, 0.26 eV higher (its largest move is Se's 0.27 Å); Pd1, 0.39 eV higher (its largest move is Se's 0.14 Å). Part of that comparison is only on the relaxation's coarser k-points."]}, "run_times": {"this_property": ["The learned potential PET-OMat, relaxations of a supercell with a vacancy (71 atoms, 4 defect positions): 67 s on 16 vCPUs (AMD EPYC).", "r²SCAN relaxation in a fixed cell, 5 runs (18 k-points): from 1.7 min (71 atoms, 4 steps) to 2.9 min (72 atoms, 5 steps) on 16 vCPUs (AMD EPYC), summing to 12 min.", "r²SCAN single point, 15 runs: from 45 s (18 atoms, 576 k-points) to 18 min (71 atoms, 144 k-points) on 16 vCPUs (AMD EPYC), summing to 63 min.", "r²SCAN single point (18 atoms, 72 k-points): 25 s on 4 vCPUs (AMD EPYC).", "Together these used 20 vCPU-hours.", "Its runs, timed or not, include those on the perfect crystal, but not any shared ones behind its element's energy."]}}